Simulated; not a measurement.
{"film": "Cu", "face": "Cu(111)", "precursor": "Cu(P(CH3)3)Cp", "co_reactants": ["NH3", "H2"], "abbreviations": {"CpH": "cyclopentadiene, C5H6", "Cp": "cyclopentadienyl, C5H5"}, "about": "A calculated cycle of thermal atomic layer deposition (ALD), in growth on one face of the film itself, so it says nothing of nucleation on another material. Its values are calculated, and use a measurement only where they say so. The precursor and the process may never have been tried, and volatility wasn't calculated. * marks an adsorbed species, (g) a gas and (s) a solid. Formulas show which atoms are joined, and no multiple bonds.", "caveat": "In rev-vdW-DF2's tests of this slab with Cl, CO and an adatom, a finer k-mesh than the energies' moved an energy of adsorption by up to 0.02 eV (1.4%), a wider cell (where the site was the same) by 0.03 eV (2.2%), and more held layers by 0.04 eV (3.0%), where the percentages are of those energies' mean size.", "series": ["Thermal ALD on Cu(111) with NH3 and then H2, in which the metal's precursor changes", "Thermal ALD on Cu(111) from Cu(P(CH3)3)Cp, in which the co-reactant changes", "Thermal ALD from Cu(P(CH3)3)Cp and NH3 and then H2, in which the film or its face changes"], "conditions": "Cu(P(CH3)3)Cp at 10 Pa for 2 s, then NH3 at 100 Pa for 10 s, then H2 at 100 Pa for 10 s, each followed by 5 s in vacuum.", "method": {"slab": "The slab was cut from the crystal at rev-vdW-DF2's lattice (a = 3.608 Å), and is 6.2 Å thick, with its lowest 50% of atoms held.", "dft": "Plane-wave PAW DFT in our DFT code. Each adsorbed fragment and each step was calculated alone on a slab about 11 to 14 Å wide. Learned potentials proposed poses and paths, and rev-vdW-DF2 gave the structures and the adsorbates' harmonic vibrations. r²SCAN+rVV10, optB88-vdW and RPBE are single points on those. optB88-vdW is close kin to rev-vdW-DF2, so their agreement shows little. RPBE has no dispersion, and can leave a molecule unbound on those structures, which acts as a false barrier to its landing, so its kinetics means little for bulky precursors.", "network": "The steps were listed by rule: the loss of each ligand, the scissions of small fragments, chosen transfers of H and of ligands, and the ways to volatile products. A step outside that list may be faster. A metal complex or silane that any of our cycles doses is taken only in the pose in which it lands, even where a step makes it on the face. Some have a form that is lower by 0.2 to about 2 eV, so such a step can be far too slow. A larger ligand breaks down only by the one or two routes that a rough search with the learned potential PET-MAD found easiest, and takes H in one order. That choice matters: for one Ru precursor, adding other cycles' carbon fragments cut the growth 7 to 600 times, and the precursor's own deposition thousands of times.", "rates": "Harmonic transition-state theory, on the adsorbates' own modes less a saddle's lowest, with those under 50 cm⁻¹ raised to that, and ideal gases with their full entropy. There's no tunnelling, and equivalent paths count once. Diffusion and a molecule's landing in its adsorbed state are assumed to have no barrier. An atom joins or leaves a solid, with no barrier, as a bare adatom. On a flat face a lone one usually lies well above the solid, so the last ligand may leave more easily at a real step or island. A metal atom can also do so with one of the face's O, as at a kink, and in a further run with one halogen. Either can give etching, which may or may not be real. Where DFT's layers of a compound film's own elements, or of Al or Zn, gather into islands, atoms also pass straight between those and the solids, which can speed etching as well as growth, though a step's values are a lone adatom's. Other atoms first have to leave theirs.", "simulation": "Our own mean-field rate equations, with 15 sites a nm² and nothing fitted to measurements, ran from the clean face for up to 100 cycles. Residues can go on building up for thousands, so even a growth that isn't marked as still changing may later fall, or stop. By-products never return, one with a metal, Si or B but no C or H leaves no faster than its vapour pressure in that functional allows (where it isn't also a reactant, and the calculated solids and 100 Pa of O2 can make it up; RPBE's is often many powers of ten above the others', and can give false etching), and the face keeps its structure. In a cycle, residues stay on top and block the face, and a solid that their chemical potentials favour is only noted. The precursor was also run by itself, on the steps that all its cycles on this face share, and once more with its metal's carbides, nitrides, oxides and phosphides free to grow and one atomic layer of the film within reach. Any carbon of its own can also become graphite, with no barrier, in a third such run, and in no other. In those three its own O, and its N except on a nitride, are crowded as its other fragments are. No other solid has a surface of its own, so the model can miss the growth of an oxide that ends a real window. The cycles ended sooner only where they repeated exactly, or were very slow to integrate. Any others are marked as still changing if their deposit varied by over 5% plus 0.005 atoms a nm² in the last 30, unless they swing. A swing's mean can depend on the time steps. Bare foreign adatoms that are under 1e-20 a site name no solid, unless the face also holds islands of them, or bare carbon chains.", "crowding": "A fragment's binding weakens as in DFT's layers of it, or of one with the same two or more atoms other than H, and steeply beyond the densest, which a small cell can make too sharp for a large ligand. Any other, and NH3, is raised by the layer's spreading pressure times its van der Waals footprint, and if it's volatile by at most its binding. Any attraction in DFT's layers is left out, unless single atoms gather into islands. A gas with a calculated vapour pressure counts as volatile above 1e-4 Pa, a sharp switch that can itself start or stop the growth. Only this cycle's own layers lend their curves, so another cycle on this face may crowd the same fragment differently. A molecule that may lie on top of the layer takes almost no room, so one that evaporates slowly can pile up past a layer. A metal complex's saddle is raised as its reactants are, and any other by the mean of its two sides. There are no hydrogen bonds between unlike species, so NH3 and H2O are hindered too much. In 5678 of our rev-vdW-DF2 calculations of a fragment or a saddle in a layer of another, made after this rule was chosen, the mean rise was 0.52 eV, and 0.80 eV by this rule, whose mean error was 0.50 eV (77% of the rises' mean size). 40% of those layers were of O, CO, Cl or F, and 75% on pure metals. A full layer can jam, since a step's products need their whole size in it, which can give a false lack of growth. Growth can be very sensitive to those sizes: making one residue 7% smaller cut one cycle's a hundredfold, and giving fragments that differ only in H their own sizes, in place of one, moved some onsets by over 200 K, in several functionals alike. The model also assumes that H crowds only H, that bare metal atoms crowd only each other, that a co-reactant's own O, N, halogen, Si, B, Al or Zn species crowd only each other (but for O beside a halide or oxide precursor), and that all the rest crowd each other. In DFT's layers those groups do crowd each other. The assumption stands in for a real layer's defects and for reactions on top of it, so the groups' amounts can add up to more than a real face holds. One further run has a single group. Where a layer was calculated in two cells, and its lone fragment binds more strongly in the wider one than in the narrower, that gain is left out, as is any smaller repulsion."}, "checks_against_measurements": ["This model missed our pass mark against published processes (70% of each outcome right, and temperatures within 50 K, better than guessing their median and 75% in order). So did an earlier version, whose cases guided its changes. It ran at its own doses, on flat faces, and is fitted to no case, but wasn't built blind to any. Growth counted, self-limited or not, at any temperature that the paper tried, unless one foreign solid stayed favoured. The figures are rev-vdW-DF2's. Its new cases are too few for a pass. Of 6 processes that grew the metal, it grew it in 3, but all of those are just old cases with one more dose. In 6 that grew an oxide or a nitride, it grew no metal, but nothing else either. For 7 precursors, its temperatures of decomposition were a mean 219 K from the published ones (42% of the absolute temperature; +162 K with its sign), or 120 K (23%; +40 K) if their carbon can become graphite, against 85 K for guessing their median. Many of the published ones are only upper bounds, and one is disputed. On the old cases, which are no test of the changes, it grew the metal in 19 of the 24 that did (RPBE in 4, and rev-vdW-DF2 in 2 if every adsorbate crowds every other), and wrongly in 3 of the 11 that didn't. It was off by 78 K (16%; +58 K) in 18 lowest reported temperatures of growth, against 47 K for guessing, and by 267 K (50%; +255 K) in 8 of decomposition, or 126 K (24%; +37 K) with graphite, against 86 K. Temperatures outside 50 to 650 °C count as those ends, and without graphite 9 of the 15 precursors didn't decompose below 650 °C. Most of the processes that grew the metal burn the ligands of Ru, Rh or Ir, and none confirms the model's growth from a chloride, or of a silicide or an aluminide.", "The model also missed our pass mark on published processes for Co, Cu, Ni, Pt, W and four nitrides, with no silicide or aluminide among them. They were listed beforehand, but the model was then changed after runs on closely related cycles, and a few weren't calculated. In rev-vdW-DF2 it grew the metal in 13 of 15 that did (7 if every adsorbate crowds every other, and 4 in RPBE), though two of those were only a Cu precursor's own decomposition. The count stayed at 13 until more of nitrogen's steps were added, which made it 14, but that came after these results had been seen, so the gain is no test. It grew the metal in just 2 of 12 more that had been set aside as poorer tests. It grew a conducting nitride in 2 of 10 that did, and only from 450 °C. Of 28 that gave an oxide, another nitride or nothing, it wrongly grew the conductor in 11 (4 with that crowding), and nothing in 14. With O₂ or O₃ as the only co-reactant, all 12 processes of Co, Cu, Ni and W really gave oxides, but it gave the metal in 7. It was off by a mean 122 K (23% of the absolute temperature; +89 K with its sign) in 11 lowest reported temperatures of growth, most of all on the nitrides, against 79 K for guessing their median. In 11 temperatures of decomposition, many only bounds and none on Cu or Ni, it was off by 264 K (51%; +264 K), or 135 K (26%; +84 K) with graphite, against 66 K. Those figures count as 650 °C the 2 that didn't grow below that, and the 7 that didn't decompose (1 with graphite).", "Against the tabulated enthalpies of 26 whole reactions of 12 precursors (halides, carbonyls and RuO₄), for each molecule of precursor, the mean absolute error was 1.57 eV (47% of the mean size) in rev-vdW-DF2, 1.59 (47%) in r²SCAN+rVV10, 1.94 (57%) in optB88-vdW and 1.76 (52%) in RPBE. Every one was too far uphill in every method, so the methods' spread doesn't show this error. VASP repeated three of them in all but RPBE, and was a further 0.05 to 0.36 eV uphill (2% to 13% of the error). In rev-vdW-DF2, 93 differences between them of over 0.3 eV (5.1 on average) were 15% off, and 95% had the right sign. So rev-vdW-DF2 missed our pass mark (0.5 eV and 15%). For 3 that burn two precursors' ligands, the mean absolute error was 5.53 eV (8.9% of the mean size) in rev-vdW-DF2, 4.46 (7.1%) in r²SCAN+rVV10, 5.67 (9.1%) in optB88-vdW and 4.88 (7.8%) in RPBE. So rev-vdW-DF2 missed our pass mark (the same).", "Against 15 barriers of small molecules on Ru, Rh, Ir and NiAl, derived from measurements (three are those of functionals that match molecular beams, one of them RPBE), the mean absolute error was 0.41 eV (46% of the mean size) in rev-vdW-DF2, 0.50 (55%) in r²SCAN+rVV10, 0.35 (39%) in optB88-vdW and 0.16 (18%) in RPBE. On average rev-vdW-DF2 put the 7 from the gas 0.56 eV (77%) too low, the 5 splittings on the surface 0.29 eV (31%) too low and the 3 recombinations 0.28 eV (22%) too high. In rev-vdW-DF2, 29 differences between them of over 0.2 eV (0.87 on average) were 58% off, and 86% had the right sign. So rev-vdW-DF2 missed our pass mark (0.2 eV and 25%, with differences under 50% off and 85% right in sign). RPBE met it. Trends between faces are barely tested. No measured case had a halogen, a precursor or a large ligand, or was on Mo or a silicide.", "Against 9 binding energies of H, O and small molecules on Ru, Rh and Ir, derived from measurements, the mean absolute error was 0.33 eV (29% of the mean size) in rev-vdW-DF2, 0.49 (43%) in r²SCAN+rVV10, 0.33 (29%) in optB88-vdW and 0.29 (25%) in RPBE. In rev-vdW-DF2, all of them were too strong. RPBE's error is mostly that of NH₃ and two alkanes, which it binds too weakly or not at all. In rev-vdW-DF2, 7 differences between them of over 0.2 eV (0.61 on average) were 25% off, and 100% had the right sign. So rev-vdW-DF2 missed our pass mark (0.2 eV and 25%, with differences under 50% off and 85% right in sign). Trends between faces are barely tested. No measured case had a halogen, a precursor or a large ligand, or was on Mo or a compound."], "this_network": {"fragments": 61, "steps": {"with a saddle": 81, "with no saddle on their lowest proposed path": 1, "with an estimated top": 3}, "layers": 15}, "how_steps_are_given": "Each functional's list is the reaction energy and the barrier (electronic, in eV), and log10 of the rate constant per second at 200, 300 and 400 °C. All are for the bare face, and count from reactants that lie apart, so crowding changes them. A rate is the constant times each reactant's coverage, and a landing's is for one site at its dose's pressure. The bonds and the prefactor are rev-vdW-DF2's, and the prefactor goes with the electronic barrier at 300 °C. The lists of fastest steps rank only scissions, chosen transfers and desorption, and not additions or most other reverse steps, which may be faster.", "cycle": {"simulation": "rev-vdW-DF2's at 225 °C", "outcome": "self-limited growth", "its last cycle's balance for each Cu atom, to two figures, without traces but with side reactions, which an endless supply of gas can make huge": "Cu(P(CH3)3)Cp(g) + 0.5 H2(g) → Cu(s) + CpH(g) + P(CH3)3(g)", "route": "One closed route along that cycle's net flows, for one unit of Cu. Others run beside it, so its net reaction needn't be the balance. On balance this route takes up no NH3.", "net": {"reaction": "Cu(P(CH3)3)Cp(g) + 1/2 H2(g) → Cu(s) + CpH(g) + P(CH3)3(g)", "agreement": "The functionals agree on the sign at 300 °C, where they differ by up to 0.07 eV, or 10% of its mean size.", "by_other_methods": {"about": "Enthalpy at 298 K, partly from measurement. The gases and the solid's free atoms are in each method, in Gaussians, with rev-vdW-DF2's vibrations. The atoms condense by their elements' measured enthalpies of sublimation (CRC Handbook, 2000), and a compound forms from its elements in rev-vdW-DF2. It has no spin–orbit coupling, whose lowering of a heavy atom would put deposition further downhill. No rate or simulation uses it. Against the tabulated enthalpies of 12 reductions of gaseous halides and oxides by H₂, the mean absolute error was 0.46 eV (20% of the mean size) in ωB97M-V, 0.55 (23%) in ωB97M(2) and 0.35 (15%) in CCSD(T). So ωB97M-V missed our pass mark (0.5 eV and 15%). On the 26 reactions by which the slabs' methods were checked, the mean absolute error was 0.72 eV (21% of the mean size) in ωB97M-V, 0.85 (25%) in ωB97M(2) and 0.32 (9.4%) in CCSD(T). On the 3 that burn ligands, the mean absolute error was 1.68 eV (2.7% of the mean size) in ωB97M-V, 1.68 (2.7%) in ωB97M(2) and 0.32 (2.1%) in CCSD(T) (on the 1 that gave a value). No scored case had Rh or Ir.", "enthalpy_at_25_°C_eV": {"CCSD(T)": 0.26, "ωB97M-V": -0.25, "ωB97M(2)": 0.28}}}, "doses": [{"dose": "Cu(P(CH3)3)Cp", "sum": "Cu(P(CH3)3)Cp(g) → Cu(s) + P(CH3)3(g) + (Cp)*", "steps": [{"step": "Cu(P(CH3)3)Cp(g) → Cu(P(CH3)3)(Cp)*", "rev-vdW-DF2": [-1.71, 0.0, 3.8, 3.7, 3.7], "r²SCAN+rVV10": [-2.17, 0.0, 3.8, 3.7, 3.7], "optB88-vdW": [-1.86, 0.0, 3.8, 3.7, 3.7], "RPBE": [0.12, 0.12, -2.1, -1.7, -1.4]}, {"step": "Cu(P(CH3)3)(Cp)* → Cu(P(CH3)3)* + (Cp)*", "note": "Its lowest proposed path had no saddle. Any further barrier is the height of a pose on that path over the lowest one.", "rev-vdW-DF2": [-0.26, 0.03, 11.6, 11.7, 11.7], "r²SCAN+rVV10": [-0.29, 0.0, 12.2, 12.2, 12.1], "optB88-vdW": [-0.21, 0.09, 11.0, 11.2, 11.3], "RPBE": [-0.36, 0.08, 11.2, 11.3, 11.4], "log10_prefactor": 12.0}, {"step": "Cu(P(CH3)3)* → Cu* + P(CH3)3*", "rev-vdW-DF2": [0.17, 0.7, 5.1, 6.4, 7.3], "r²SCAN+rVV10": [0.14, 0.63, 5.8, 6.9, 7.7], "optB88-vdW": [0.17, 0.71, 5.0, 6.3, 7.2], "RPBE": [0.54, 1.05, 1.4, 3.3, 4.6], "bonds_at_the_saddle": "Cu–P 2.43 Å", "log10_prefactor": 12.5}, {"step": "P(CH3)3* → P(CH3)3(g)", "rev-vdW-DF2": [1.46, 1.46, 1.7, 4.2, 6.0], "r²SCAN+rVV10": [1.77, 1.77, -1.5, 1.5, 3.7], "optB88-vdW": [1.51, 1.51, 1.2, 3.8, 5.6], "RPBE": [0.48, 0.48, 12.2, 12.8, 13.1], "log10_prefactor": 17.1}, {"step": "Cu* → Cu(s)"}]}, {"dose": "H2", "sum": "(Cp)* + 1/2 H2(g) → CpH(g)", "steps": [{"step": "H2(g) → H2*", "times": "1/2", "rev-vdW-DF2": [-0.04, 0.0, 5.8, 5.7, 5.7], "r²SCAN+rVV10": [-0.05, 0.0, 5.8, 5.7, 5.7], "optB88-vdW": [-0.05, 0.0, 5.8, 5.7, 5.7], "RPBE": [0.02, 0.02, 5.8, 5.7, 5.7]}, {"step": "H2* → 2 H*", "times": "1/2", "rev-vdW-DF2": [-0.37, 0.55, 4.8, 5.6, 6.2], "r²SCAN+rVV10": [-0.67, 0.33, 7.1, 7.5, 7.7], "optB88-vdW": [-0.27, 0.67, 3.5, 4.6, 5.3], "RPBE": [-0.19, 0.75, 2.7, 3.9, 4.7], "bonds_at_the_saddle": "H–H 1.00 Å", "log10_prefactor": 10.4}, {"step": "(Cp)* + H* → CpH*", "rev-vdW-DF2": [0.39, 1.02, 2.5, 4.4, 5.7], "r²SCAN+rVV10": [0.57, 1.14, 1.2, 3.3, 4.8], "optB88-vdW": [0.33, 1.05, 2.2, 4.1, 5.5], "RPBE": [0.25, 1.02, 2.5, 4.4, 5.7], "bonds_at_the_saddle": "C–H 1.50 Å", "log10_prefactor": 13.3}, {"step": "CpH* → CpH(g)", "rev-vdW-DF2": [0.61, 0.61, 10.7, 11.7, 12.4], "r²SCAN+rVV10": [0.98, 0.98, 6.8, 8.4, 9.6], "optB88-vdW": [0.6, 0.6, 10.9, 11.8, 12.5], "RPBE": [-0.63, 0.0, 13.0, 13.1, 13.1], "log10_prefactor": 17.1}]}]}, "competing_reactions": {"fastest_steps_of_each_reactant_and_ligand": {"Cu(P(CH3)3)(Cp)*": [{"step": "Cu(P(CH3)3)(Cp)* → Cu(P(CH3)3)* + (Cp)*", "values": "as above"}, {"step": "Cu(P(CH3)3)(Cp)* → Cu(Cp)* + P(CH3)3*", "rev-vdW-DF2": [-0.28, 0.41, 7.3, 8.1, 8.7], "r²SCAN+rVV10": [-0.3, 0.43, 7.0, 7.9, 8.4], "optB88-vdW": [-0.25, 0.4, 7.4, 8.2, 8.7], "RPBE": [-0.58, 0.52, 6.2, 7.1, 7.8], "bonds_at_the_saddle": "Cu–P 2.50 Å", "log10_prefactor": 11.7}, {"step": "Cu(P(CH3)3)(Cp)* + H* → Cu(P(CH3)3)* + CpH*", "note": "Its top isn't a converged saddle, but is held where a learned potential's was.", "rev-vdW-DF2": [0.13, 0.69, 6.2, 7.5, 8.4], "r²SCAN+rVV10": [0.29, 0.81, 4.9, 6.4, 7.5], "optB88-vdW": [0.13, 0.73, 5.8, 7.2, 8.1], "RPBE": [-0.1, 0.68, 6.4, 7.6, 8.5], "log10_prefactor": 13.6}, {"step": "Cu(P(CH3)3)(Cp)* → Cu(P(CH3)3)Cp(g)", "rev-vdW-DF2": [1.71, 1.71, -0.7, 2.4, 4.6], "r²SCAN+rVV10": [2.17, 2.17, -5.5, -1.6, 1.2], "optB88-vdW": [1.86, 1.86, -2.2, 1.1, 3.5], "RPBE": [-0.12, 0.0, 13.0, 13.1, 13.1], "log10_prefactor": 17.5}], "NH3*": [{"step": "NH3* → NH3(g)", "rev-vdW-DF2": [0.68, 0.68, 8.7, 9.7, 10.4], "r²SCAN+rVV10": [0.82, 0.82, 7.1, 8.4, 9.3], "optB88-vdW": [0.68, 0.68, 8.6, 9.6, 10.3], "RPBE": [0.22, 0.22, 13.0, 13.1, 13.1], "log10_prefactor": 15.6}, {"step": "NH3* + N* → NH2* + NH*", "rev-vdW-DF2": [-0.7, 0.43, 8.9, 9.4, 9.7], "r²SCAN+rVV10": [-0.82, 0.46, 8.5, 9.1, 9.5], "optB88-vdW": [-0.7, 0.44, 8.8, 9.3, 9.7], "RPBE": [-0.56, 0.49, 8.2, 8.8, 9.3], "bonds_at_the_saddle": "N–H 1.20 Å, N–H 1.45 Å", "log10_prefactor": 13.2}, {"step": "NH3* + NH* → 2 NH2*", "rev-vdW-DF2": [0.13, 0.75, 5.5, 6.6, 7.4], "r²SCAN+rVV10": [0.07, 0.78, 5.3, 6.4, 7.3], "optB88-vdW": [0.12, 0.77, 5.4, 6.5, 7.3], "RPBE": [0.19, 0.79, 5.1, 6.3, 7.1], "bonds_at_the_saddle": "N–H 1.21 Å, N–H 1.40 Å", "log10_prefactor": 13.3}, {"step": "NH3* → NH2* + H*", "rev-vdW-DF2": [0.54, 1.65, -2.7, -0.1, 1.8], "r²SCAN+rVV10": [0.36, 1.64, -2.7, 0.0, 1.9], "optB88-vdW": [0.57, 1.69, -3.2, -0.4, 1.5], "RPBE": [0.71, 1.77, -4.1, -1.2, 0.9], "bonds_at_the_saddle": "N–H 1.67 Å", "log10_prefactor": 14.4}], "H2*": [{"step": "H2* → H2(g)", "rev-vdW-DF2": [0.04, 0.04, 11.2, 11.1, 11.0], "r²SCAN+rVV10": [0.05, 0.05, 11.1, 11.1, 11.0], "optB88-vdW": [0.05, 0.05, 11.1, 11.0, 11.0], "RPBE": [-0.02, 0.0, 11.9, 11.6, 11.5], "log10_prefactor": 11.4}, {"step": "H2* → 2 H*", "values": "as above"}], "P(CH3)3*": [{"step": "P(CH3)3* → P(CH3)3(g)", "values": "as above"}, {"step": "P(CH3)3* → P(CH3)2* + CH3*", "rev-vdW-DF2": [0.85, 1.66, -4.4, -1.4, 0.7], "r²SCAN+rVV10": [0.63, 1.66, -4.4, -1.4, 0.8], "optB88-vdW": [0.95, 1.71, -4.9, -1.8, 0.4], "RPBE": [1.01, 1.84, -6.2, -2.9, -0.5], "bonds_at_the_saddle": "C–P 2.58 Å", "log10_prefactor": 13.3}], "(Cp)*": [{"step": "(Cp)* → cyclo[CCHCHCHCH]* + H*", "rev-vdW-DF2": [1.16, 1.86, -5.2, -2.1, 0.2], "r²SCAN+rVV10": [1.08, 1.89, -5.5, -2.3, 0.0], "optB88-vdW": [1.2, 1.93, -5.9, -2.6, -0.3], "RPBE": [1.2, 1.89, -5.5, -2.3, 0.0], "bonds_at_the_saddle": "C–H 1.81 Å", "log10_prefactor": 14.3}, {"step": "(Cp)* → CHCHCHCHCH*", "rev-vdW-DF2": [1.5, 1.93, -7.5, -4.0, -1.6], "r²SCAN+rVV10": [1.31, 1.86, -6.7, -3.4, -1.1], "optB88-vdW": [1.56, 2.01, -8.3, -4.7, -2.2], "RPBE": [1.61, 2.07, -9.0, -5.3, -2.7], "bonds_at_the_saddle": "C–C 2.40 Å", "log10_prefactor": 12.9}]}, "the_precursor_alone": {"about": "One dose and purge of the precursor on the clean face at 400 °C, in rev-vdW-DF2's simulation.", "gases_given_off_less_taken_up_per_nm2": {"Cu(P(CH3)3)Cp(g)": -4.4, "P(CH3)3(g)": 4.4, "CpH(g)": 1.5, "C2H2(g)": 0.018}, "left_on_each_nm2": {"(Cp)*": 1.7, "cyclo[CCHCHCHCH]*": 0.53, "Cu(cyclo[CCHCHCHCH])*": 0.43, "CHCCHCHC*": 0.19, "C2*": 0.088}, "one_of_its_routes": "Cu(P(CH3)3)Cp(g) → Cu(s) + P(CH3)3(g) + (Cp)*", "steps": [{"step": "Cu(P(CH3)3)Cp(g) → Cu(P(CH3)3)(Cp)*", "values": "as above"}, {"step": "Cu(P(CH3)3)(Cp)* → Cu(P(CH3)3)* + (Cp)*", "values": "as above"}, {"step": "Cu(P(CH3)3)* → Cu* + P(CH3)3*", "values": "as above"}, {"step": "P(CH3)3* → P(CH3)3(g)", "values": "as above"}, {"step": "Cu* → Cu(s)", "values": "as above"}]}, "by_thermodynamics": {"about": "Each reactant's most favourable overall reaction by itself or with the film, whatever its rate, among the calculated solids and this network's gases, by rev-vdW-DF2's free energy at 300 °C.", "Cu(P(CH3)3)Cp": {"reaction": "2 Cu(s) + Cu(P(CH3)3)Cp(g) → Cu3P(s) + 9/2 C(s) + 7/2 CH4(g)", "agreement": "The functionals agree on the sign at 300 °C, where they differ by up to 0.92 eV, or 18% of its mean size."}, "NH3": {"reaction": "NH3(g) → 3/2 H2(g) + 1/2 N2(g)", "agreement": "The functionals disagree on the sign at 300 °C, where they differ by up to 0.22 eV, or 176% of its mean size."}, "H2": "none"}, "decomposition_in_the_gas": {"method": "Single points in Gaussian bases in our DFT code, on PBE0-D3(BJ) structures, for the single steps that a search with the learned potential OrbMol-v2 found likeliest. Saddles have transition-state theory's rates, and bonds that break without one a ceiling, from rejoining at every collision. The rates are for 10 Pa of the vapour in 100 Pa of N2, and are forward ones alone, so less is lost where the products rejoin. Surfaces, chains and routes of several steps aren't counted, and can be far faster. Against 5 measured rates of silanes' and aluminium alkyls' eliminations at high pressure, the rates were off by a mean factor of 18.1 in ωB97M-V, 19.8 in PBE0-D3(BJ) and 86.0 in r²SCAN-D4. As free-energy barriers, in ωB97M-V, 8 differences between them of over 0.2 eV (0.68 on average) were 29% off, and 100% had the right sign. So ωB97M-V missed our pass mark (tenfold, with differences under 50% off and 85% right in sign). No transition metal's rate was checked, nor the slowing at low pressure. These rates aren't in the simulation.", "Cu(P(CH3)3)Cp": {"fastest_at_400_°C": "Cu(P(CH3)3)Cp → CuCp + P(CH3)3", "doubts": ["Some of these results are doubtful; see the notes after them."], "log10 of a ceiling on the calculated channels' forward rate per second at 200, 300 and 400 °C": {"ωB97M-V": [-5.2, -1.2, 1.6], "PBE0-D3(BJ)": [-7.0, -2.7, 0.3], "r²SCAN-D4": [-10.7, -5.7, -2.3], "ωB97M(2)": [-9.4, -4.7, -1.4], "CCSD(T)": [-8.1, -3.6, -0.4]}, "notes_on_the_results": {"doubts": ["ωB97M-V's energy of Cu(P(CH3)3)Cp → CuCp + P(CH3)3 is 26 kJ/mol below CCSD(T)'s 240 (both electronic), so the main value is unsure."]}}, "NH3": {"fastest_at_400_°C": "NH3 → NH2 + H", "log10 of a ceiling on the calculated channels' forward rate per second at 200, 300 and 400 °C": {"ωB97M-V": [-38.2, -29.6, -23.6], "PBE0-D3(BJ)": [-36.8, -28.6, -22.7], "r²SCAN-D4": [-36.3, -28.1, -22.3], "ωB97M(2)": [-38.4, -29.8, -23.8], "CCSD(T)": [-37.9, -29.4, -23.5]}}, "H2": {"fastest_at_400_°C": "H2 → 2 H", "log10 of a ceiling on the calculated channels' forward rate per second at 200, 300 and 400 °C": {"ωB97M-V": [-39.8, -31.6, -25.8], "PBE0-D3(BJ)": [-38.0, -30.1, -24.5], "r²SCAN-D4": [-39.4, -31.3, -25.6], "ωB97M(2)": [-39.8, -31.6, -25.8], "CCSD(T)": [-40.2, -31.9, -26.1]}}}}, "simulated_growth": {"about": "Simulated every 25 °C. Growth is the metal's atoms a nm² in the last cycle, and counts from 0.15. It's unlimited, as in chemical vapour deposition, if it's over 30 or if a dose of the precursor by itself still deposits over a quarter as much after 200 to 1,900 s of it, on the shared steps, which lack any traps or routes that this cycle's add. That deposit may then still be changing, by tenfold or more. What one reactant deposits otherwise is named at about that share, and etching is a net loss of the metal. Such rates assume an endless supply of gas. Self-limited growth needn't be saturated, since the cycle may clear the residues that stop a reactant by itself. A window is where growth is self-limited, the metal's share of the deposit is within 9 at.% of the film's, the precursor doesn't go on depositing with its residues, and no foreign solid is named. One is named only if it's favoured at the end of every dose (in unlimited growth, of the precursor's), among the elements and the incomplete set of compounds, nearly all binary, that were calculated. The face also has to hold over one atom a nm² of each of its foreign elements, even if only in whole ligands, so a solid may be favoured within a window too. Of several, the one that gains most for each of its atoms is named, though another may be more stable. All four functionals put every checked deposition from a halide, a carbonyl or RuO4 too far uphill, by about half of its enthalpy's mean size, so a lack of growth, or etching, may be false even where they agree.", "doubt": "As the precursor lands, a ligand already lets go of much of its hold on the metal, so its binding includes that, and its first barriers aren't those of the whole molecule. Whether a search finds such a form is partly chance, and can make similar precursors' binding differ by over 2 eV. The precursor's carbon has no sink in the model's main runs, so any that stays shuts the face, and limits the growth by assumption. A lack of deposition by the precursor alone, or a window's upper end, is therefore no sign that it's stable. In the other limit, if its carbon can also become graphite with no barrier, which may be too easy, the precursor alone first goes on depositing at 400 °C in rev-vdW-DF2. Only bare C atoms and chains become graphite, so any other fragments can jam the face, and delay that by over 100 K.", "rev-vdW-DF2": {"outcomes": {"50 to 650 °C": "self-limited growth"}, "°C": [100, 150, 200, 250, 300, 350, 400], "Cu in a cycle": [0.47, 1.9, 3.2, 3.2, 3.2, 3.5, 4.4], "Cu from the precursor alone, with no sink for its carbon": [0, 0, 0, 0, 0.016, 0.029, 0.028], "Cu from the precursor alone, if its residues can form solids, and its carbon graphite, with no barrier": [0, 0, 0, 0, 0.016, 0.028, 0.22], "C left in broken ligands by its first dose": [0, 0, 0, 0.043, 0.81, 3.0, 6.0]}, "r²SCAN+rVV10": {"outcomes": {"50 to 650 °C": "self-limited growth"}, "°C": [100, 150, 200, 250, 300, 350, 400], "Cu in a cycle": [0.81, 2.2, 2.6, 3.3, 3.3, 3.7, 4.8], "Cu from the precursor alone, with no sink for its carbon": [0, 0, 0, 0, 0.015, 0.024, 0.027], "Cu from the precursor alone, if its residues can form solids, and its carbon graphite, with no barrier": [0, 0, 0, 0, 0.016, 0.02, 0.65], "C left in broken ligands by its first dose": [0, 0, 0, 0.035, 0.71, 2.8, 5.6]}, "optB88-vdW": {"outcomes": {"50 to 100 °C": "no growth of Cu", "125 to 650 °C": "self-limited growth"}, "°C": [100, 150, 200, 250, 300, 350, 400], "Cu in a cycle": [0.13, 0.59, 2.2, 3.3, 3.4, 3.6, 4.3], "Cu from the precursor alone, with no sink for its carbon": [0, 0, 0, 0, 0.0084, 0.028, 0.026], "Cu from the precursor alone, if its residues can form solids, and its carbon graphite, with no barrier": [0, 0, 0, 0, 0.0084, 0.024, 0.15], "C left in broken ligands by its first dose": [0, 0, 0, 0.014, 0.3, 2.2, 5.8], "at_100_°C_where_the_cycles_give_no_growth": {"left_on_each_nm2": {"(Cp)*": 3.2}, "most_limiting_step": "H2* → 2 H*, in the dose and purge of H2. Its barrier on the bare face is 0.67 eV. Made ten times faster both ways, it raises the growth a few cycles later from 0.13 to 0.33, the most of 5 tried that pile up no residue. Over the last 20 of 200 more cycles the mean growth is 0.33 with that haste, and 0.13 without."}}, "RPBE": {"outcomes": {"50 to 650 °C": "no growth of Cu"}, "°C": [100, 150, 200, 250, 300, 350, 400], "Cu in a cycle": [0, 0, 0, 0, 0, 0.0059, 0.0098], "Cu from the precursor alone, with no sink for its carbon": [0, 0, 0, 0, 0, 0, 0], "Cu from the precursor alone, if its residues can form solids, and its carbon graphite, with no barrier": [0, 0, 0, 0, 0, 0, 0], "C left in broken ligands by its first dose": [0, 0, 0, 0, 0, 0, 0], "at_400_°C_where_the_cycles_give_no_growth": {"left_on_each_nm2": {}, "most_limiting_step": "Cu(P(CH3)3)* → Cu* + P(CH3)3*, in the dose and purge of Cu(P(CH3)3)Cp. Its barrier on the bare face is 1.05 eV. Made ten times faster both ways, it raises the growth a few cycles later from 0.0098 to 0.017, the most of 5 tried that pile up no residue. Over the last 20 of 200 more cycles the mean growth is 0.017 with that haste, and 0.0098 without. It makes a bare adatom, which real growth may not need."}}, "rev-vdW-DF2, if every adsorbate crowds every other": {"50 to 150 °C": "no growth of Cu", "175 to 650 °C": "self-limited growth"}}, "one_simulated_cycle": {"about": "Cycle 21 of rev-vdW-DF2's simulation at 225 °C, on each nm². Only the largest amounts are given.", "doses": [{"dose": "Cu(P(CH3)3)Cp", "gases_given_off_less_taken_up": {"Cu(P(CH3)3)Cp(g)": -3.2, "P(CH3)3(g)": 3.2}, "left_after_its_purge": {"(Cp)*": 3.2}}, {"dose": "NH3", "gases_given_off_less_taken_up": {}, "left_after_its_purge": {"(Cp)*": 3.2}}, {"dose": "H2", "gases_given_off_less_taken_up": {"CpH(g)": 3.2, "H2(g)": -1.6}, "left_after_its_purge": {}}]}, "simulated_window_up_to_400_°C": {"rev-vdW-DF2": "50 to 400 °C", "r²SCAN+rVV10": "50 to 400 °C", "optB88-vdW": "125 to 400 °C", "RPBE": "none", "agreement": "The functionals disagree on whether there is one.", "rev-vdW-DF2, if every adsorbate crowds every other": "175 to 400 °C", "what the precursor's own deposition leaves of each window if its carbon can also become graphite with no barrier": {"rev-vdW-DF2": "50 to 400 °C", "r²SCAN+rVV10": "50 to 400 °C", "optB88-vdW": "125 to 400 °C"}, "caveat": "Within rev-vdW-DF2's window, a long dose of the precursor by itself favours solid C. It might go on decomposing on that solid, which the model can't show, so a real window may end far lower.", "solids_within_a_cycle": "At 225 °C rev-vdW-DF2 favours solid C after Cu(P(CH3)3)Cp, by 1.22 eV an atom; and C after NH3, by 1.27 eV an atom. The model keeps such atoms on top, for another dose to remove, so a real film may be less pure, or that solid."}}